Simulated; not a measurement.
{"formula": "CeMoO4Cl", "space_group": "Pc", "property": "the band gap in LAK, TASK, mTASK or HLE17, semilocal stand-ins for a hybrid", "method": {"name": "a meta-GGA made for gaps, starting from the crystal as relaxed in r²SCAN+U (U = 1 eV on Ce and 2.7 eV on Mo)", "program": "VASP 6.6.1", "settings": {"functional": "mTASK"}, "run_in": "mTASK", "in_general": "Each meta-GGA is self-consistent on the ground state's structure and magnetic order, without spin–orbit coupling. Against measured gaps, our mean signed errors for s–p semiconductors and for insulators over 4.5 eV were: TASK +0.1 and −0.5 eV, mTASK +0.4 and +0.5, LAK −0.2 and −2.4, HLE17 −0.3 and −1.7, and r²SCAN −0.6 and −2.5. All were low for oxides with empty d shells, and TASK averaged −0.7 in oxides and fluorides. VASP gives the levels, and our own scripts find the band edges. Any check in GPAW calls Libxc through a wrapper of our own for LAK and HLE17, and makes some of its PAW files afresh.", "caveats": ["In an insulator, potentials of this kind put the f levels of Ce too near the Fermi level. So a real gap that involves them usually comes out too small, and is often missing where the shell holds electrons."]}, "notes": ["In an insulator, potentials of this kind put the f levels of Ce too near the Fermi level. So a real gap that involves them usually comes out too small, and is often missing where the shell holds electrons."], "structure": {"cell": {"a": 9.585, "b": 5.846, "c": 7.906, "beta": 90.02}, "sites": [["Ce", "2a", 0, 0.053, 0], ["Ce", "2a", 0.419, 0.4463, 0.2489], ["Mo", "2a", 0.5666, 0.0019, 0.0325], ["Mo", "2a", 0.8526, 0.494, 0.7816], ["O", "2a", 0.4745, 0.2686, 0.5256], ["O", "2a", 0.4811, 0.2619, 0.9672], ["O", "2a", 0.5534, 0.0662, 0.2518], ["O", "2a", 0.6733, 0.5079, 0.2438], ["O", "2a", 0.7459, 0.016, 0.4973], ["O", "2a", 0.8649, 0.4318, 0.0013], ["O", "2a", 0.9391, 0.2311, 0.2757], ["O", "2a", 0.9441, 0.2388, 0.7177], ["Cl", "2a", 0.1876, 0.4852, 0.9961], ["Cl", "2a", 0.2316, 0.0113, 0.2487]], "relaxed_in": "r²SCAN+U (U = 1 eV on Ce and 2.7 eV on Mo)", "starting_structure": "a measured one from the Crystallography Open Database"}, "values": {"band_gap_in_mTASK_in_eV": 0.64, "excess_of_the_least_direct_gap_over_the_band_gap_in_mTASK_in_eV": 0}, "notes_on_the_results": {"notes": ["Band gap in mTASK, by VASP, on the structure and in the magnetic order that r²SCAN+U gave: 0.64 eV, direct, at the zone-boundary point k = (0.5, 0, 0). Both edges belong to the majority spin. It has no U, but was started by a run in r²SCAN with one, in the ground state's filling of the d and f orbitals, and kept that filling. Here k is in the reciprocal axes of the conventional cell.", "Band gap in r²SCAN+U itself, by our DFT code in the ground state: 1.29 eV, direct, at the zone-boundary point k = (0.5, 0, 0).", "Moments within atomic spheres in mTASK: Ce 0.95 μB (r²SCAN+U has 0.95)."]}, "run_times": {"this_calculation": ["VASP, mTASK ground state and band-edge search, including its r²SCAN+U start (28 atoms, 24 k-points, spin-polarised): 88 min on 16 vCPUs (AMD EPYC)."]}}